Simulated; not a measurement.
{"formula": "Pd4Zn", "space_group": "Fdd2", "property": "plasma frequency and Fermi velocity", "method": {"name": "r²SCAN", "program": "The DFT code and BoltzTraP2 26.3.1", "known_error": "In our tests on 28 metals, its plasma frequencies missed the measured ones by 13% in the median and were mostly too high, most of all in the magnets Fe and FeSn, at 1.7 and 2.6 times the measured."}, "notes": ["BoltzTraP2 interpolated the bands from 1632 irreducible k-points. The sums over the Fermi surface are at 300 K, without spin–orbit coupling. The plasma frequency is Drude's, unscreened. All electrons are taken to have one mean free path λ, which isn't calculated. Correlations that make electrons heavier are left out."], "structure": {"cell": {"a": 9.346, "b": 13.235, "c": 4.786}, "sites": [["Pd", "16b", 0.0255, 0.1987, 0], ["Pd", "16b", 0.0324, 0.0979, 0.5121], ["Zn", "8a", 0, 0, 0.034]], "relaxed_in": "r²SCAN", "starting_structure": "a calculated one from the Alexandria database"}, "values": {"plasma_frequency_eV": 2.89, "rms_fermi_velocity_1e5_m_per_s": 2.08, "resistivity_times_mean_free_path_1e-16_ohm_m2": 14.9, "lowest_plasma_frequency_eV": 2.72, "highest_plasma_frequency_eV": 3.14, "resistivity_times_mean_free_path_along_best_axis_1e-16_ohm_m2": 13.5, "resistivity_times_mean_free_path_along_worst_axis_1e-16_ohm_m2": 15.8}, "ground_state": {"method": "r²SCAN", "program": "dft", "energy_above_hull_meV_per_atom": 67, "magnetic_order": "none"}, "notes_on_the_results": {"notes": ["The plasma frequency is 3.14 eV along c, 2.78 along a and 2.72 along b, with a root mean square of 2.89. On their own k-mesh, these sums have 1.09 states per eV and atom at the Fermi level.", "The resistivity times λ is 13.5 × 10⁻¹⁶ Ω m² along c, 15.6 along b and 15.8 along a, with a harmonic mean of 14.9."]}, "run_times": {"this_property": ["r²SCAN single point with band energies, 8 runs (10 atoms, 324 k-points): from 21 s (bands at 99 k-points) to 62 s (bands at 636 k-points) on 16 vCPUs (Intel Xeon), summing to 4.8 min.", "BoltzTraP2, band interpolation and Boltzmann transport, 4 runs (10 atoms, 9 bands): from 6 s (99 irreducible k-points) to 16 s (1,632 irreducible k-points) on 4 vCPUs (AMD EPYC), summing to 36 s.", "Together these used 79 vCPU-minutes."]}}